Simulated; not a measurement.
{"formula": "Na2MoO3(SeO3)", "space_group": "P2_13", "property": "Bader charges", "method": {"name": "r²SCAN, with Bader's analysis of the density", "program": "our DFT code", "known_error": "In our tests on over 100 crystals, our DFT code's and VASP's mean charges of an element differed by 0.01 e in the median, and by about 0.3 e at most, in perchlorates, where our DFT code's match a calculation with all the electrons."}, "notes": ["Sites are numbered by element in the order of the structure's list, and are given only where an element's atoms differ by 0.05 e or more.", "A Bader charge is not an oxidation state: in a salt it's usually smaller, and in an alloy it also counts how the atoms share the space.", "Our own script averages the atoms' charges, and gives any maximum of the density on a bond between two like atoms of a non-metal or metalloid to those atoms.", "The remaining notes are on the crystal's structure and ground state.", "In a wide-gap oxide of Ti, V, Nb, Ta, Mo or W, the gap in r²SCAN is typically 0 to 15% below the measured edge of absorption, by our tests."], "structure": {"cell": {"a": 8.339}, "sites": [["Na", "4a", 0.2523, 0.2523, 0.2523], ["Na", "4a", 0.467, 0.467, 0.467], ["Mo", "4a", 0.008, 0.008, 0.008], ["Se", "4a", 0.6732, 0.6732, 0.6732], ["O", "12b", 0.0046, 0.2558, 0.0999], ["O", "12b", 0.0136, 0.5778, 0.6893]], "relaxed_in": "r²SCAN", "starting_structure": "a measured one from the Crystallography Open Database"}, "values": {"mean_charges_e": {"Na": 0.9, "Mo": 2.78, "Se": 2.07, "O": -1.11}, "charges_of_unlike_sites_e": {"O1": -1.18, "O2": -1.04}, "mean_basin_volumes_Å3": {"Na": 9.2, "Mo": 9.3, "Se": 16.6, "O": 16.6}}, "ground_state": {"method": "r²SCAN", "program": "our DFT code", "energy_above_hull_meV_per_atom": 0, "magnetic_order": "none"}, "run_times": {"this_property": ["Our DFT code, r²SCAN single point with Bader charges (40 atoms, 5×5×5 k-mesh): 22 s on 16 vCPUs (AMD EPYC)."]}}